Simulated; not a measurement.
{"formula": "Mn2VF6", "space_group": "P4_2/mnm", "property": "band gap and magnetic moments under pressure", "method": {"name": "r²SCAN+U (U = 1.7 eV on Mn and 1 eV on V), from cells of slightly less and more volume with the shape and atoms relaxed, at 0 K", "program": "dft", "known_error": "In our tests of r²SCAN on nine mostly stiff crystals without moments, the gap's dE/d ln V was on average 1.0 eV from the measured one and its dE/dP 7 meV per GPa, though a soft crystal's error per GPa can be many times that, and those tests say nothing of a magnet's slopes."}, "notes": ["The remaining notes are on the crystal's structure and ground state.", "In our tests on five chlorides and bromides, the gap in r²SCAN with a U was up to 1.5 eV too narrow. We have tested no fluoride, whose gap may be several eV too narrow.", "r²SCAN+U can choose the wrong magnetic order, or give one to a crystal that really has none."], "caution": "Some of these results are doubtful; see the notes after them.", "values": {"gap_slope_with_pressure_meV_per_GPa": 5.7, "gap_slope_with_log_volume_eV": -0.55, "least_direct_gap_slope_with_log_volume_eV": -0.55, "log_moment_slope_with_log_volume": 0.07, "hydrostatic_bulk_modulus_GPa": 96.4}, "structure": {"cell": {"a": 4.859, "c": 9.897}, "sites": [["Mn", "4e", 0, 0, 0.3339], ["V", "2a", 0, 0, 0], ["F", "4f", 0.3031, 0.3031, 0], ["F", "8j", 0.3069, 0.3069, 0.3355]], "relaxed_in": "r²SCAN+U (U = 1.7 eV on Mn and 1 eV on V)", "starting_structure": "a calculated one from the Alexandria database"}, "ground_state": {"method": "r²SCAN+U", "program": "dft", "energy_above_hull_meV_per_atom": 2, "band_gap_eV": 2.01, "magnetic_order": "antiferromagnetic"}, "notes_on_the_results": {"notes": ["With 2% less and more volume (steps of 0.02 in ln V), and the shape and atoms relaxed, in the same magnetic order, the pressure changes by +2.02 and −1.84 GPa, which is a bulk modulus of 96.4 GPa. Each 1% of volume changes a by 0.41% and c by 0.18%.", "The r²SCAN+U gap changes by +11 meV when squeezed and by −11 meV when stretched, so dE/d ln V is −0.55 eV and dE/dP is 5.7 meV per GPa.", "The gap stays direct, so the least direct gap has nearly the same slope.", "The integral of the spin density's size, which is 1.41 μB per atom, changes by −0.14% when squeezed and by +0.13% when stretched, so d ln m/d ln V is 0.07.", "A slope of under 1 eV in the volume is within the method's error, so even its sign is unsure."]}, "run_times": {"this_property": ["r²SCAN+U relaxation in a fixed cell, 5 runs (18 atoms, 192 k-points, spin-polarised): from 55 s to 70 s (both of those: 3 steps) on 16 vCPUs, summing to 5.3 min.", "r²SCAN+U single point with band energies, 3 runs (18 atoms, 192 k-points, bands at 29 k-points, spin-polarised): 33 to 34 s each on 16 vCPUs (Intel Xeon), summing to 1.7 min.", "Together these used 1.9 vCPU-hours."]}}